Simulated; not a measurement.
{"formula": "C15H14N2O", "space_group": "P-1", "property": "band gap", "method": {"name": "HSE06, without phonons or spin–orbit coupling, but for the values that name the coupling", "program": "dft", "known_error": "In our tests on crystals of molecules or rare-gas atoms, HSE06's gap was 2 to 4.6 eV narrower than our G₀W₀'s and 3.8 narrower than one measured band gap, though 0.3 above one edge of absorption."}, "notes": ["Coordinates of k are in the reciprocal axes of the conventional cell."], "values": {"band_gap_eV": 4.88, "gap_type": "direct", "valence_top_at": "zone-boundary point k = (0, 0, 0.5)", "conduction_bottom_at": "zone-boundary point k = (0, 0, 0.5)", "least_direct_gap_eV": 4.88, "band_gap_with_spin_orbit_eV": 4.88}, "structure": {"cell": {"a": 6.233, "b": 8.533, "c": 11.063, "alpha": 87.14, "beta": 76.85, "gamma": 83}, "sites": [["C", "2i", 0.0228, 0.4398, 0.2162], ["C", "2i", 0.0216, 0.6439, 0.6521], ["C", "2i", 0.0362, 0.2442, 0.0507], ["C", "2i", 0.0522, 0.8171, 0.652], ["C", "2i", 0.0946, 0.1398, 0.6449], ["C", "2i", 0.1148, 0.911, 0.3345], ["C", "2i", 0.1347, 0.0715, 0.331], ["C", "2i", 0.1468, 0.3384, 0.1099], ["C", "2i", 0.1525, 0.1503, 0.9525], ["C", "2i", 0.2608, 0.8693, 0.6331], ["C", "2i", 0.2818, 0.0301, 0.6294], ["C", "2i", 0.3359, 0.4804, 0.6758], ["C", "2i", 0.3762, 0.3363, 0.0702], ["C", "2i", 0.3811, 0.1485, 0.9135], ["C", "2i", 0.4927, 0.2417, 0.9723], ["H", "2i", 0.0652, 0.0793, 0.9055], ["H", "2i", 0.1172, 0.5388, 0.222], ["H", "2i", 0.1165, 0.3688, 0.3911], ["H", "2i", 0.1115, 0.265, 0.6383], ["H", "2i", 0.1416, 0.755, 0.9173], ["H", "2i", 0.2603, 0.8246, 0.3238], ["H", "2i", 0.2312, 0.4242, 0.8598], ["H", "2i", 0.2973, 0.112, 0.3168], ["H", "2i", 0.3074, 0.5721, 0.503], ["H", "2i", 0.3296, 0.758, 0.06], ["H", "2i", 0.4084, 0.7843, 0.6173], ["H", "2i", 0.4447, 0.0704, 0.6116], ["H", "2i", 0.463, 0.4101, 0.1157], ["H", "2i", 0.4716, 0.0754, 0.8372], ["O", "2i", 0.4734, 0.5884, 0.347], ["N", "2i", 0.2035, 0.503, 0.7921], ["N", "2i", 0.2213, 0.5464, 0.5912]], "relaxed_in": "r²SCAN+rVV10", "starting_structure": "a measured one from the Crystallography Open Database"}, "ground_state": {"method": "r²SCAN+rVV10", "program": "dft", "energy_above_hull_meV_per_atom": 150, "band_gap_eV": 4.08, "magnetic_order": "none"}, "notes_on_the_results": {"notes": ["Spin–orbit coupling doesn't change the gap in r²SCAN on this structure, and so is taken not to change HSE06's."]}, "run_times": {"this_property": ["HSE06 single point with band energies (64 atoms, 12 k-points, bands at 6 k-points): 42 s on 16 vCPUs (Intel Xeon).", "r²SCAN single point, 2 runs (64 atoms): 8 s (24 k-points) and 16 s (72 k-points) on 16 vCPUs (AMD EPYC).", "r²SCAN single point with band energies, 3 runs (64 atoms, 24 k-points): from 8 s (bands at 24 k-points) to 46 s (bands at 105 k-points) on 16 vCPUs, summing to 63 s.", "r²SCAN+SOC single point with band energies (64 atoms, 24 k-points, with a search for the band edges over many further k-points): 25 s on 16 vCPUs (AMD EPYC).", "Together these used 41 vCPU-minutes.", "Of these, the runs added for a study of the band edges with spin–orbit coupling (methods run: r²SCAN, r²SCAN+SOC) used 30 vCPU-minutes.", "A calculation may also rest on runs that weren't added for it."]}}